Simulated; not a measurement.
{"formula": "RbHfTiN3", "space_group": "Cmcm", "property": "refractive index and optical absorption", "method": {"name": "r²SCAN by independent particles, moved to HSE06's gap, without excitons, local fields, phonons or spin–orbit coupling", "program": "dft", "known_error": "In our tests on 54 crystals with direct gaps over 1.2 eV, it missed the refractive index measured below the gap by 3% on average, while Abbe numbers were about a quarter too high, and absorption near the edge was often only half the measured."}, "notes": ["The onsets share the error of HSE06's gap. In our tests on 150 semiconductors to which it gave 1 to 4 eV, HSE06 missed the measured gap by 0.3 eV on average, and was up to about 1 eV too narrow in ionic ones.", "The remaining notes are on the crystal's structure and ground state.", "The gap in r²SCAN is typically 20 to 30% too narrow, by our tests."], "caution": "Some of these results are doubtful; see the notes after them.", "values": {"refractive_index_at_long_wavelengths": 2.63, "electronic_permittivity": 6.91, "refractive_index_at_589_nm": 3.01, "refractive_index_at_589_nm_by_polarisation": {"along a": 3.12, "along b": 2.82, "along c": 3.09}, "birefringence_at_long_wavelengths": 0.018, "birefringence_at_589_nm": 0.307, "abbe_number": null, "onset_of_direct_absorption_at_1_per_μm_eV": 2.04, "onset_above_band_gap_eV": 0.03, "onset_of_direct_absorption_at_10_per_μm_eV": 3.07, "direct_absorption_at_589_nm_per_μm": 3.0, "efficiency_of_an_ideal_solar_cell_0.5_μm_thick_by_direct_absorption_percent": 21.6}, "structure": {"cell": {"a": 5.722, "b": 10.497, "c": 5.729}, "sites": [["Rb", "4c", 0, 0.2478, 0.25], ["Hf", "4c", 0, 0.5693, 0.25], ["Ti", "4c", 0, 0.937, 0.25], ["N", "4c", 0, 0.7629, 0.25], ["N", "8e", 0.2448, 0, 0]], "relaxed_in": "r²SCAN", "starting_structure": "a calculated one, made by putting other elements into a structure from the Materials Project or the Crystallography Open Database and relaxing it with the learned potential PET-OMat"}, "ground_state": {"method": "r²SCAN", "program": "dft", "energy_above_hull_meV_per_atom": 15, "magnetic_order": "none"}, "notes_on_the_results": {"notes": ["Every transition is moved up by 0.71 eV, which makes the least direct gap 2.01 eV, as in HSE06. That is also its band gap.", "The transition across r²SCAN's least direct gap, at Γ, is allowed: its Kane energy 2|p|²/m is 1.45 eV, as a mean over polarisations (0.00 along a, 0.00 along b and 4.3 along c). That is summed over the 2 transitions within about 0.03 eV of the lowest. Another strong transition lies only 0.04 eV higher, and isn't counted.", "Some polarisation reaches 1 per μm at 2.02 eV, and at 3.34 eV all of them do, a spread of 1.32 eV. By axis, it is first reached at 2.04 eV along a, 3.34 eV along b and 2.02 eV along c.", "Up to 9 eV, the mean ε₂, smoothed by 0.1 eV, has peaks of 9.1 at 4.8 eV and 6.7 at 8.3 eV.", "Light of 589 nm lies above the direct gap, so the index there is the real part of a complex one, which we haven't tested and which can change fast with the wavelength. The mean index rises by 0.0494 from 656 to 486 nm, for an Abbe number of 40.7, which doesn't count, since the crystal absorbs at or near those wavelengths.", "Sunlight (AM1.5G) offers 14.5 mA/cm² above the band gap of 2.01 eV, of which a film 500 nm thick on a mirror, with no reflection at its front, absorbs 13.7. With only the radiative loss of a perfect absorber with that gap, a film's efficiency would be 21.6%.", "The remaining notes are on the crystal's structure and ground state.", "The crystal's relaxation began in space group C2/c with 12 atoms in the primitive cell, and ended within 0.03 Å of the higher symmetry of space group Cmcm."]}, "run_times": {"this_property": ["HSE06 single point with band energies (12 atoms, 90 k-points, bands at 4 k-points): 32 s on 16 vCPUs (Intel Xeon).", "r²SCAN single point with independent-particle optics, 2 runs (12 atoms, 90 k-points): 16 s (1 k-point for the optics, 37 empty bands) and 8.8 min (58 empty bands, k·p interpolation between the k-points) on 4 vCPUs (AMD EPYC).", "Together these used 45 vCPU-minutes."]}}